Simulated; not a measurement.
{"formula": "Lu2O2(O2)", "space_group": "C2/m", "property": "dielectric response", "method": {"name": "r²SCAN perturbation theory, at 0 K", "program": "dft", "known_error": "In our tests against measurements, in r²SCAN, electronic permittivities of main-group and closed-shell compounds were typically 4% too high (65 crystals), and static ones under 20 were 4% off (85, mostly measured at room temperature)."}, "notes": ["The indices and the reflectance, at normal incidence, hold well below the gap and above the vibrations, and the polarisability is by Clausius and Mossotti's relation. A single permittivity is a mean over directions, and the single index and the reflectance follow from the mean electronic permittivity. The principal indices are listed lowest first, and the birefringence is their spread.", "Tensors have x along a and y in the plane of a and b, and a Born tensor is that of the atom at its site's listed position, with a row for each direction of the field. An element's sites are numbered in the structure's order.", "The listed frequencies are harmonic, at Γ and transverse, with each degenerate set given once. Stability away from Γ wasn't calculated.", "The remaining notes are on the crystal's structure and ground state.", "The gap in r²SCAN is typically 20 to 30% too narrow, by our tests."], "structure": {"cell": {"a": 6.762, "b": 3.577, "c": 6.035, "beta": 95.77}, "sites": [["Lu", "4i", 0.1795, 0, 0.2278], ["O", "4i", 0.1454, 0, 0.8535], ["O", "4i", 0.4042, 0, 0.5478]], "relaxed_in": "r²SCAN", "starting_structure": "a calculated one from the Alexandria database"}, "values": {"static_permittivity": 10.6, "electronic_permittivity": 3.97, "ionic_permittivity": 6.63, "refractive_index": 1.99, "principal_refractive_indices": [1.936, 1.942, 2.098], "birefringence": 0.162, "reflectance_below_the_gap": 0.11, "electronic_polarisability_Å3_per_formula_unit": 8.63, "static_permittivity_tensor": [[10.8, 0, -0.5], [0, 10.1, 0], [-0.5, 0, 10.9]], "electronic_permittivity_tensor": [[4.28, 0, -0.25], [0, 3.75, 0], [-0.25, 0, 3.89]], "born_charges_e": [{"site": "Lu", "mean": 3.6, "tensor": [[3.64, 0, -0.03], [0, 3.55, 0], [0.04, 0, 3.6]]}, {"site": "O1", "mean": -2.31, "tensor": [[-2.55, 0, 0.13], [0, -2.22, 0], [0.11, 0, -2.18]]}, {"site": "O2", "mean": -1.28, "tensor": [[-1.1, 0, -0.1], [0, -1.33, 0], [-0.16, 0, -1.43]]}], "infrared_active_frequencies_cm-1": [263, 284, 302, 404, 436, 477], "permittivity_that_each_adds": [1.36, 1.51, 2.22, 0.61, 0.78, 0.14], "other_optical_frequencies_cm-1": [104, 112, 201, 377, 385, 443, 474, 491, 914], "highest_polar_longitudinal_frequency_cm-1": 583}, "ground_state": {"method": "r²SCAN", "program": "dft", "energy_above_hull_meV_per_atom": 25, "magnetic_order": "none"}, "notes_on_the_results": {"notes": ["Of the 6.63 that the ions add to the mean permittivity, 2.22 comes from the vibration at 302 cm⁻¹ (kinetic energy 85% O and 15% Lu), 1.51 from that at 284 cm⁻¹ (88% O and 12% Lu) and 1.36 from that at 263 cm⁻¹ (89% O and 11% Lu). The polar vibrations' mean frequency, weighted by what each adds and taken over inverse squares, is 305 cm⁻¹.", "The lowest optical vibration's kinetic energy is 96% Lu, and the highest one's 100% O.", "The structure's symmetry forbids piezoelectricity."]}, "run_times": {"this_property": ["r²SCAN DFPT Γ-point phonons, permittivity and Born charges with their ground state (6 atoms, 128 k-points, further k-points of its own for the field's response): 11 s on 16 vCPUs (AMD EPYC)."]}}